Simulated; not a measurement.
{"step": "AlH2(N(CH3)2)* → AlH(N(CH3)2)* + H*", "face": "θ-CuAl₂(001)", "about": "Part of a network of reactions for the thermal atomic layer deposition of CuAl2 on itself. The slab was cut from the crystal at rev-vdW-DF2's lattice (a = 6.044, c = 4.870 Å), and is 7.1 Å thick, with its lowest 55% of atoms held and Al outermost. In rev-vdW-DF2 it had the lowest surface energy of 29 endings of 9 low-index faces that aren't polar, each in its smallest cell, at chemical potentials midway between those of the film's equilibria with its two neighbouring solids. In rev-vdW-DF2's tests of this slab with Cl, CO and an adatom, a finer k-mesh than the energies' moved an energy of adsorption by up to 0.07 eV (5.8%), a wider cell (where the site was the same) by 0.02 eV (1.8%), and more held layers by 0.10 eV (8.0%), where the percentages are of those energies' mean size. The film is taken to be this form of the crystal, though it may grow in another, or be amorphous.", "method": "Plane-wave PAW DFT in our DFT code. rev-vdW-DF2 made the structures and vibrations, from starts that learned potentials proposed, and r²SCAN+rVV10, optB88-vdW and RPBE are single points on those structures. optB88-vdW is close kin to rev-vdW-DF2, so their agreement shows little, and RPBE has no dispersion, so it binds large fragments too weakly. A star marks what is adsorbed. Each fragment is alone in its cell on a clean face, where a film that grows is crowded and rough. Energies are electronic, with no zero-point energy unless they say so. The slab is Al64Cu24, with its lowest 48 atoms held, in a cell of 1.46 nm² by 25 Å, with a dipole correction. Its k-mesh is 3×3 for structures and 3×3 for energies, which are extrapolated from a Gaussian smearing of 0.2 eV. Each energy had a search for lower electronic states. rev-vdW-DF2's also tested for a magnet, and the other methods have spin only where it found one. Wavenumbers are with the slab held still, so by the reduced mass the stretch of a bond to one of its atoms is too low, by up to about half where that atom is much the lighter. Reactants and products are each at their lowest found, and apart, from runs that aren't among those timed here. Free molecules and solids were relaxed in rev-vdW-DF2 too, in cells and meshes of their own, and each method has one cutoff for them and the slab. Atoms count as bonded within 1.22 times the sum of their covalent radii plus 0.1 Å, and hollows of different stacking aren't told apart.", "search": "The learned potential PET-MAD began 18 scans and 40 guesses with the bonds half made, and refined the lowest, which it also tried at 24 other places. Another learned potential climbed from 32 copies of the lowest tops. DFT tried 4 of the lowest paths, and a lower one may exist. Moves between sites and conformers are taken to be faster than the step. One calculator jumped between all these structures, which is the likely cause of any warning on its trajectory's energy.", "known_errors": ["Against 15 barriers of small molecules on Ru, Rh, Ir and NiAl, derived from measurements (three are those of functionals that match molecular beams, one of them RPBE), the mean absolute error was 0.41 eV (46% of the mean size) in rev-vdW-DF2, 0.50 (55%) in r²SCAN+rVV10, 0.35 (39%) in optB88-vdW and 0.16 (18%) in RPBE. On average rev-vdW-DF2 put the 7 from the gas 0.56 eV (77%) too low, the 5 splittings on the surface 0.29 eV (31%) too low and the 3 recombinations 0.28 eV (22%) too high. In rev-vdW-DF2, 29 differences between them of over 0.2 eV (0.87 on average) were 58% off, and 86% had the right sign. So rev-vdW-DF2 missed our pass mark (0.2 eV and 25%, with differences under 50% off and 85% right in sign). RPBE met it. Trends between faces are barely tested. No measured case had a halogen, a precursor or a large ligand, or was on Mo or a silicide.", "In all 26 whole reactions that were checked against tabulated enthalpies (of metal halides, carbonyls and RuO₄), all four methods put the way from the gaseous precursor to the film too far uphill, by a mean 1.6 to 1.9 eV a molecule (47% to 57% of the mean size). Their spread doesn't show this error, and how it's shared among the steps is unknown.", "A random 162 steps were searched again on PET-MAD alone, about three times as hard and from another seed. In rev-vdW-DF2 its top was over 0.1 eV lower (about 14% of a typical barrier) in 24, and that much higher in 11. Only 10 of the lower ones were converged saddles that lead to the products, and those were at most 0.5 eV lower.", "As a test of the program alone, VASP made r²SCAN+rVV10 single points on the same structures for 1099 steps of smaller fragments without spin. Its barriers differed from our DFT code's by a mean 0.004 eV (0.6% of their mean size), and by at most 0.03."], "outcome": "The top is a saddle that was converged on DFT's forces, with a negative curvature along its mode. DFT relaxations from its two sides gave the structures before and after it. Those could stop at 0.05 eV/Å, so either may be a shelf and no true minimum.", "top_above_the_reactants_eV": {"rev-vdW-DF2": 0.75, "r²SCAN+rVV10": 0.79, "optB88-vdW": 0.82, "RPBE": 0.78, "range": "0.07 eV, 9% of their mean size (0.07 eV without RPBE)"}, "top_above_the_free_molecule_eV": {"rev-vdW-DF2": -1.52, "r²SCAN+rVV10": -1.78, "optB88-vdW": -1.49, "RPBE": -0.64, "range": "1.14 eV, 84% of their mean size (0.29 eV without RPBE)", "signs": "agree"}, "reaction_energy_eV": {"rev-vdW-DF2": 0.21, "r²SCAN+rVV10": 0.36, "optB88-vdW": 0.13, "RPBE": 0.16, "range": "0.23 eV, 107% of their mean size (0.23 eV without RPBE)", "signs": "agree"}, "rates": {"about": "By transition-state theory, at kT/h over the highest in free energy of the top and the two sides, with no tunnelling, diffusion or count of equivalent paths. Where two fragments meet, a constant is per site, and is to be multiplied by both coverages. The adsorbate's atoms vibrate harmonically on a rigid slab, with imaginary modes and those under 50 cm⁻¹ raised to that, which understates the entropy of what is loosely bound.", "°C": [200, 300, 400], "forward": {"rev-vdW-DF2_zero_point_change_to_the_top_eV": -0.06, "rev-vdW-DF2_prefactor_over_the_top_at_300_°C_per_s": "6.7e+12", "log10_rate_constant_per_s": {"rev-vdW-DF2": [5.4, 6.7, 7.7], "r²SCAN+rVV10": [5.0, 6.4, 7.4], "optB88-vdW": [4.7, 6.2, 7.2], "RPBE": [5.1, 6.5, 7.4], "range": [0.7, 0.5, 0.5], "range_without_RPBE": [0.7, 0.5, 0.5]}}, "backward": {"rev-vdW-DF2_zero_point_change_to_the_top_eV": -0.02, "rev-vdW-DF2_prefactor_over_the_top_at_300_°C_per_s": "4.8e+12", "log10_rate_constant_per_s": {"rev-vdW-DF2": [7.1, 8.1, 8.8], "r²SCAN+rVV10": [8.3, 9.1, 9.6], "optB88-vdW": [5.6, 6.8, 7.7], "RPBE": [6.3, 7.4, 8.2], "range": [2.7, 2.3, 1.9], "range_without_RPBE": [2.7, 2.3, 1.9]}}, "from_the_gas": {"about": "Of an ideal gas that is trapped at every collision, and then either leaves or takes this step, on 15 sites a nm².", "collisions_per_site_and_s_at_10_Pa": [9400.0, 8600.0, 7900.0], "log10_chance_per_collision": {"rev-vdW-DF2": [0.0, 0.0, 0.0], "r²SCAN+rVV10": [0.0, 0.0, 0.0], "optB88-vdW": [0.0, 0.0, 0.0], "RPBE": [0.0, -0.2, -0.6], "range": [0.0, 0.2, 0.6], "range_without_RPBE": [0.0, 0.0, 0.0]}}}, "in_rev-vdW-DF2": {"apart": {"AlH2(N(CH3)2)*": "Al to 3 Al; N to 1 Al; H to 1 Al", "AlH(N(CH3)2)*": "Al to 3 Al; N to 1 Al", "H*": "H to 1 Al"}, "along_the_path": {"before": {"eV_against_the_top_on_the_structures_mesh": -0.53, "parting_Al1–H12_Å": 1.83, "bonded": "Al to 4 Al and 1 Cu; N to 1 Al; H to 1 Al (×2)"}, "top": {"eV_against_the_top_on_the_structures_mesh": 0.0, "parting_Al1–H12_Å": 2.69, "bonded": "Al to 4 Al and 1 Cu; N to 1 Al; H to 1 Al (×2)"}, "after": {"eV_against_the_top_on_the_structures_mesh": -0.25, "parting_Al1–H12_Å": 3.2, "bonded": "Al to 4 Al and 1 Cu; N to 1 Al; H to 1 Al; H to 2 Al"}}, "at_the_top": {"bonds_to_the_slab_Å": {"Al1–Cu(s)": [2.55], "Al1–Al(s)": [2.57, 2.74, 2.87, 3.01], "N6–Al(s)": [2.05], "H11–Al(s)": [1.77], "H12–Al(s)": [1.66]}, "own_bonds_Å": {"Al1–N6": 1.99, "C2–N6": 1.48, "N6–C7": 1.49, "Al1–H11": 1.75}, "bader_charge_e": -1.33, "bader_charges_e": {"Al1": 1.14, "C2": 0.29, "N6": -1.5, "C7": 0.29}, "work_function_eV": {"clean": 4.06, "with_it": 3.69}, "d_band_centre_of_the_bonded_atoms_when_clean_eV": -3.8, "largest_move_of_a_slab_atom_Å": 0.37, "wavenumbers_cm-1": "584i 98 118 138 186 201 208 229 249 282 345 412 424 497 666 881 1011 1075 1085 1123 1135 1199 1252 1384 1410 1420 1433 1438 1449 1520 2899 2902 2955 2958 3002 3008", "structure_Å": "Al1 0.00 0.00 1.60; C2 -1.99 1.61 3.08; H3 -1.77 1.15 4.06; H4 -2.42 2.61 3.26; H5 -2.74 1.00 2.57; N6 -0.76 1.72 2.27; C7 0.21 2.53 3.04; H8 -0.18 3.55 3.21; H9 1.17 2.62 2.51; H10 0.40 2.07 4.02; H11 -1.53 -0.84 1.72; H12 2.56 0.81 1.37; Cu(s) -0.02 0.36 -0.93; Al(s) -2.18 -0.67 0.08; Al(s) -1.00 2.38 0.34; Al(s) 1.14 -1.86 0.25; Al(s) 2.03 1.47 -0.06"}}, "notes": ["No barrier was sought between the gas and its adsorbed state."], "run_times": ["a search for a fragment's poses with the learned potential PET-MAD (100 atoms): 473 s on 16 vCPUs (AMD EPYC).", "a search for a step's saddles with the learned potential PET-MAD (100 atoms): 917 s on 16 vCPUs (AMD EPYC).", "rev-vdW-DF2 search for a saddle and its ends in our DFT code, with the learned potential PET-MAD choosing the steps, 2 runs (100 atoms): 565 to 1,312 s each on 16 vCPUs (AMD EPYC, Intel Xeon).", "rev-vdW-DF2 relaxation of a slab in our DFT code (88 atoms): 45 s on 16 vCPUs (AMD EPYC).", "rev-vdW-DF2 single point on a slab in our DFT code, with a search for lower electronic states, 3 runs (88 to 100 atoms): 29 to 243 s each on 16 vCPUs (AMD EPYC).", "r²SCAN+rVV10 single point on a slab in our DFT code, with a search for lower electronic states, 2 runs (88 to 100 atoms): 112 to 143 s each on 16 vCPUs (AMD EPYC).", "optB88-vdW single point on a slab in our DFT code, with a search for lower electronic states, 2 runs (88 to 100 atoms): 32 to 156 s each on 16 vCPUs (AMD EPYC, Intel Xeon).", "RPBE single point on a slab in our DFT code, with a search for lower electronic states, 2 runs (88 to 100 atoms): 34 to 39 s each on 16 vCPUs (AMD EPYC).", "searches for saddles and their ends with a learned potential, and not DFT (100 atoms): 20 s on one shared H100.", "rev-vdW-DF2 force constants of an adsorbate by finite differences in our DFT code, 2 runs (100 atoms): 1,910 to 2,705 s each on 16 vCPUs (Intel Xeon)."]}